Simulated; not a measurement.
{"material": "AuAl₂ on 6H-SiC(000-1)", "family": "contacts to silicon carbide", "design": {"semiconductor": "6H-SiC", "face": "(000-1)", "contact": "AuAl2"}, "name": "AuAl₂ on 6H-SiC(000-1)", "semiconductor": "6H-SiC", "semiconductor_face": "(000-1)", "contact": "AuAl2", "contact_structure": "fluorite type", "contact_space_group": "Fm-3m", "spin": "none, so any magnetic order is left out", "terminating_element": null, "segregated_element": null, "method": "Periodic cells of alternating semiconductor and contact, each with two interfaces and its own orientation of the contact, which takes the strain. The learned potential PET-MAD chose each cell's endings and arrangement. Our DFT code then relaxed all but the semiconductor's middle in r²SCAN (PAW, 480 eV). A barrier joins r²SCAN's Fermi level to the bulk's HSE06 band edges through the electrostatic potential in that middle, with spin–orbit coupling in the valence edge. It is the named face's, and the interface energy is the mean of that face's and the opposite one's. The interface energy is against the bulk semiconductor and the strained contact, whose strain energy is the learned potential's, at the chemical potentials given, which are in the middle of any range that is left free, and against the pure element for any added atoms. That with no reservoir has each cell at the potentials that favour it least, of those that the two crystals allow. A relaxation has settled once its forces are under 0.12 eV/Å and the next step promises under 0.03 eV, or once they are under 0.35 eV/Å and two steps have gained under 0.03 eV.", "check_against_measurements": {"summary": "This method failed its comparison with measurements on such contacts. Against 8 published barriers of cleanly laid or reacted contacts on bare 6H-SiC, it was 0.39 eV off (root mean square), and 0.18 eV too high on average. Seven more, on oxygen-covered 3C-SiC, were 0.71 eV too low. Over all 15, the difference between two contacts was 0.51 eV off, which is worse than the 0.41 eV of predicting none, and had the right sign in only 12 of 23 pairs that differ by 0.2 eV or more. Most compounds, and interface energies, are unchecked. The calculated gaps are 0.11 to 0.14 eV under the measured ones in Hara's thesis (Kyoto University). So these values are this method's, and aren't known to be a real contact's.", "properties": {}}, "notes": ["with one cell, the barrier is that of the arrangement found, and another search could give a different one", "on this polar face the barrier is rough, as the potential's slope in the semiconductor's middle is followed in a straight line to the face", "every interface is clean and at 0 K; the search lets the outer 3 to 4 Å of each crystal mix, which for a reactive metal can take up most or all of the contact, as that may be only 11 Å thick", "the search is short and can miss the lowest arrangement, and the barriers have no image lowering or band bending", "the k-mesh is shifted to leave out the zone's centre, so states at a band's very edge aren't sampled; a negative barrier means that the Fermi level lies in the band, and its size is rough", "VASP supplied the band edges' small steps from the k-mesh to the true extrema, and the spin–orbit shift", "the search could add or remove outer atoms, so the element that meets the contact needn't be the one that usually ends this face"], "electron_barrier_eV": 2.0, "hole_barrier_eV": 0.91, "hse06_band_gap_eV": 2.91, "interface_energy_J_per_m2": 1.99, "interface_energy_with_no_reservoir_J_per_m2": 2.14, "values_are": "means over the cells", "cells_without_a_result": 0, "barrier_standard_error_eV": 0.27, "barrier_standard_error_is": "from the 0.27 eV by which such a contact's cells usually scatter", "chemical_potentials_against_the_elements_eV": {"Si": -0.36, "C": -0.36, "Au": -0.73, "Al": -0.36}, "cells": [{"contact_face": "(111)", "contact_strains_percent": [-4.2, -4.2], "area_angstrom2": 57.4, "formula": "C63Al30Au16Si64", "electron_barrier_eV": 2.0, "hole_barrier_eV": 0.91, "interface_energy_J_per_m2": 1.99, "rough_electron_barrier_at_the_opposite_face_eV": 1.34, "k_mesh": [4, 4, 1], "largest_force_eV_per_angstrom": 0.066, "relaxation_settled": true, "thickest_mixed_layer_angstrom": 0.0, "contact_atoms": 46, "contact_atoms_over_3.6_angstrom_from_the_semiconductors": 32, "structure_from_the_learned_potential": {"lattice_angstrom": [[6.153, 5.329, 0.0], [-7.692, 2.664, 0.0], [2.295, -1.346, 37.331]], "species": ["Al", "Al", "Al", "Al", "Al", "Al", "Al", "Al", "Au", "Au", "Au", "Si", "Au", "Si", "Si", "Si", "Si", "Si", "Si", "Si", "C", "C", "C", "C", "C", "C", "C", "Si", "Si", "Si", "Si", "Si", "Si", "Si", "C", "C", "C", "C", "C", "C", "C", "Si", "Si", "Si", "Si", "Si", "Si", "Si", "C", "C", "C", "C", "C", "C", "C", "Si", "Si", "Si", "Si", "Si", "Si", "Si", "C", "C", "C", "C", "C", "C", "C", "Si", "Si", "Si", "Si", "Si", "Si", "Si", "C", "C", "C", "C", "C", "C", "C", "Si", "Si", "Si", "Si", "Si", "Si", "Si", "C", "C", "C", "C", "C", "C", "C", "Si", "Si", "Si", "Si", "Si", "Si", "Si", "C", "C", "C", "C", "C", "C", "C", "Si", "Si", "Si", "Si", "Si", "Si", "Si", "C", "C", "C", "C", "C", "C", "C", "Si", "Si", "Si", "Si", "Si", "Si", "Si", "C", "C", "C", "C", "C", "C", "C", "Al", "Al", "Al", "Al", "Al", "Al", "Au", "Au", "Au", "Au", "Al", "Al", "Al", "Al", "Al", "Al", "Al", "Al", "Au", "Au", "Au", "Au", "Al", "Al", "Al", "Al", "Al", "Al", "Al", "Al", "Au", "Au", "Au", "Au"], "cartesian_positions_angstrom": [[-2.274, 4.857, -15.456], [-5.437, 2.22, -15.461], [1.548, 3.603, -15.459], [-1.541, 0.897, -15.324], [0.002, 5.334, -13.884], [0.66, 1.476, -13.686], [-3.143, 2.514, -13.689], [4.024, 4.04, -13.664], [-5.596, 2.155, -12.873], [-2.142, 4.744, -12.871], [1.584, 3.775, -12.872], [-4.617, 4.447, -12.603], [-1.538, 0.919, -12.525], [0.041, 7.132, -10.474], [1.54, 4.397, -10.473], [-1.577, 4.466, -10.472], [4.621, 4.518, -10.382], [-3.01, 1.734, -10.38], [-0.071, 1.745, -10.381], [-4.614, 4.442, -10.324], [-1.521, 6.252, -9.829], [1.559, 6.19, -9.83], [-0.037, 3.554, -9.829], [3.099, 3.574, -9.765], [-6.183, 3.565, -9.766], [-3.07, 3.525, -9.765], [-1.538, 0.889, -9.594], [-1.534, 6.229, -7.906], [-0.01, 3.552, -7.907], [1.546, 6.211, -7.906], [3.085, 3.567, -7.871], [-6.168, 3.555, -7.872], [-3.069, 3.541, -7.871], [-1.538, 0.889, -7.763], [0.001, 5.331, -7.289], [1.536, 2.674, -7.27], [-3.068, 5.329, -7.27], [-4.62, 2.66, -7.27], [3.064, 5.329, -7.222], [-1.53, 7.985, -7.223], [-1.532, 2.677, -7.223], [-4.615, 2.664, -5.361], [-3.073, 5.33, -5.361], [-1.533, 2.675, -5.337], [0.001, 5.33, -5.37], [0.008, -0.007, -5.337], [1.538, 2.668, -5.361], [3.067, 5.328, -5.336], [-6.15, 3.555, -4.724], [3.078, 3.549, -4.724], [-3.079, 3.554, -4.724], [-1.536, 6.21, -4.722], [-1.538, 0.889, -4.718], [0.006, 3.558, -4.722], [1.532, 6.22, -4.722], [-6.153, 3.553, -2.831], [3.077, 3.553, -2.831], [-3.077, 3.553, -2.831], [-1.538, 6.217, -2.831], [-1.538, 0.888, -2.831], [0.0, 3.553, -2.831], [1.538, 6.217, -2.831], [0.0, 1.776, -2.204], [1.538, 4.441, -2.204], [-4.615, 4.441, -2.204], [4.615, 4.441, -2.204], [-3.077, 1.776, -2.204], [-1.538, 4.441, -2.204], [0.0, 7.105, -2.204], [0.0, 1.776, -0.317], [1.538, 4.441, -0.317], [-4.615, 4.441, -0.317], [4.615, 4.441, -0.317], [-3.077, 1.776, -0.317], [-1.538, 4.441, -0.317], [0.0, 7.105, -0.317], [-4.615, 2.664, 0.307], [-3.077, 5.329, 0.307], [-1.538, 2.664, 0.307], [0.0, 5.329, 0.307], [0.0, 0.0, 0.307], [1.538, 2.664, 0.307], [3.077, 5.329, 0.307], [-4.615, 2.664, 2.2], [-3.077, 5.329, 2.2], [-1.538, 2.664, 2.2], [0.0, 5.329, 2.2], [0.0, 0.0, 2.2], [1.538, 2.664, 2.2], [3.077, 5.329, 2.2], [0.0, 1.776, 2.831], [1.538, 4.441, 2.831], [-4.615, 4.441, 2.831], [4.615, 4.441, 2.831], [-3.077, 1.776, 2.831], [-1.538, 4.441, 2.831], [0.0, 7.105, 2.831], [-0.002, 1.773, 4.722], [1.539, 4.438, 4.722], [-4.616, 4.44, 4.726], [4.615, 4.439, 4.724], [-3.075, 1.774, 4.726], [-1.538, 4.441, 4.722], [-0.0, 7.102, 4.726], [-6.157, 3.55, 5.346], [3.077, 3.553, 5.351], [-3.075, 3.554, 5.346], [-1.542, 6.215, 5.351], [-1.537, 0.883, 5.351], [-0.001, 3.55, 5.339], [1.54, 6.211, 5.346], [-0.0, 3.549, 7.23], [1.538, 6.209, 7.242], [-6.157, 3.55, 7.242], [-3.074, 3.551, 7.242], [-1.548, 6.211, 7.252], [3.078, 3.558, 7.252], [-1.532, 0.878, 7.252], [-4.615, 2.66, 7.83], [-0.008, 5.321, 7.847], [1.538, 2.669, 7.847], [-1.532, 2.656, 7.847], [-3.089, 5.324, 7.885], [3.081, 5.335, 7.884], [-1.532, 7.98, 7.884], [-4.615, 2.66, 9.718], [-0.024, 5.31, 9.752], [1.538, 2.689, 9.753], [-1.514, 2.646, 9.752], [-3.106, 5.319, 9.811], [3.087, 5.352, 9.812], [-1.519, 7.966, 9.811], [-3.068, 3.503, 10.334], [-0.001, 3.548, 10.339], [1.496, 6.227, 10.334], [-6.119, 3.579, 10.331], [3.049, 3.588, 10.42], [-1.559, 6.168, 10.415], [-1.49, 0.888, 10.418], [-2.979, 3.066, 12.25], [1.084, 6.384, 12.247], [-5.77, 3.859, 12.244], [-1.681, 5.632, 12.369], [2.642, 3.955, 12.378], [-0.971, 1.05, 12.375], [-0.001, 3.546, 12.718], [-3.853, 4.872, 13.757], [-0.772, 7.545, 13.735], [3.075, 6.21, 13.762], [0.638, 5.491, 14.694], [1.33, 2.024, 14.687], [-2.05, 3.136, 14.733], [4.612, 4.427, 14.704], [-0.041, 3.557, 16.529], [-3.866, 4.858, 16.326], [3.068, 6.21, 16.332], [-0.759, 7.554, 16.29], [-2.345, 3.094, 17.382], [1.51, 1.768, 17.306], [0.755, 5.788, 17.314], [4.635, 4.42, 17.315], [2.32, 3.999, 18.27], [-1.549, 5.327, 18.359], [-0.799, 1.297, 18.349], [-4.657, 2.674, 18.326], [-2.325, 3.101, 20.024], [1.493, 1.773, 19.94], [0.764, 5.79, 19.945], [4.625, 4.41, 19.951], [-4.661, 2.69, 20.98], [-0.795, 1.288, 20.994], [-1.508, 5.327, 21.007], [2.297, 3.991, 20.835]]}, "structure_relaxed_in_r2scan": {"lattice_angstrom": [[6.153, 5.329, 0.0], [-7.692, 2.664, 0.0], [2.259, -1.371, 37.302]], "species": ["Al", "Al", "Al", "Al", "Al", "Al", "Al", "Al", "Au", "Au", "Au", "Si", "Au", "Si", "Si", "Si", "Si", "Si", "Si", "Si", "C", "C", "C", "C", "C", "C", "C", "Si", "Si", "Si", "Si", "Si", "Si", "Si", "C", "C", "C", "C", "C", "C", "C", "Si", "Si", "Si", "Si", "Si", "Si", "Si", "C", "C", "C", "C", "C", "C", "C", "Si", "Si", "Si", "Si", "Si", "Si", "Si", "C", "C", "C", "C", "C", "C", "C", "Si", "Si", "Si", "Si", "Si", "Si", "Si", "C", "C", "C", "C", "C", "C", "C", "Si", "Si", "Si", "Si", "Si", "Si", "Si", "C", "C", "C", "C", "C", "C", "C", "Si", "Si", "Si", "Si", "Si", "Si", "Si", "C", "C", "C", "C", "C", "C", "C", "Si", "Si", "Si", "Si", "Si", "Si", "Si", "C", "C", "C", "C", "C", "C", "C", "Si", "Si", "Si", "Si", "Si", "Si", "Si", "C", "C", "C", "C", "C", "C", "C", "Al", "Al", "Al", "Al", "Al", "Al", "Au", "Au", "Au", "Au", "Al", "Al", "Al", "Al", "Al", "Al", "Al", "Al", "Au", "Au", "Au", "Au", "Al", "Al", "Al", "Al", "Al", "Al", "Al", "Al", "Au", "Au", "Au", "Au"], "cartesian_positions_angstrom": [[-2.272, 4.913, -15.443], [-5.401, 2.212, -15.437], [1.541, 3.608, -15.446], [-1.506, 0.928, -15.281], [-0.008, 5.333, -13.826], [0.679, 1.492, -13.669], [-3.143, 2.508, -13.617], [4.01, 4.032, -13.658], [-5.602, 2.161, -12.852], [-2.162, 4.767, -12.847], [1.582, 3.774, -12.856], [-4.631, 4.447, -12.58], [-1.501, 0.888, -12.547], [0.038, 7.129, -10.458], [1.541, 4.393, -10.458], [-1.584, 4.456, -10.456], [4.62, 4.514, -10.384], [-3.021, 1.738, -10.386], [-0.068, 1.741, -10.382], [-4.616, 4.44, -10.309], [-1.524, 6.246, -9.835], [1.558, 6.186, -9.832], [-0.036, 3.547, -9.835], [3.101, 3.573, -9.763], [-6.184, 3.562, -9.762], [-3.073, 3.52, -9.759], [-1.543, 0.888, -9.613], [-1.536, 6.226, -7.905], [-0.012, 3.55, -7.905], [1.545, 6.207, -7.906], [3.086, 3.567, -7.872], [-6.172, 3.553, -7.872], [-3.07, 3.536, -7.871], [-1.54, 0.888, -7.776], [-0.001, 5.328, -7.286], [1.536, 2.672, -7.269], [-3.07, 5.326, -7.268], [-4.622, 2.657, -7.268], [3.065, 5.328, -7.224], [-1.534, 7.983, -7.225], [-1.534, 2.673, -7.223], [-4.617, 2.66, -5.36], [-3.074, 5.329, -5.361], [-1.535, 2.672, -5.339], [-0.0, 5.328, -5.367], [0.004, -0.007, -5.34], [1.536, 2.667, -5.361], [3.068, 5.328, -5.339], [-6.151, 3.555, -4.726], [3.077, 3.549, -4.726], [-3.08, 3.553, -4.726], [-1.537, 6.212, -4.724], [-1.538, 0.888, -4.719], [0.004, 3.556, -4.724], [1.533, 6.217, -4.724], [-6.153, 3.553, -2.831], [3.077, 3.553, -2.831], [-3.077, 3.553, -2.831], [-1.538, 6.217, -2.831], [-1.538, 0.888, -2.831], [0.0, 3.553, -2.831], [1.538, 6.217, -2.831], [0.0, 1.776, -2.204], [1.538, 4.441, -2.204], [-4.615, 4.441, -2.204], [4.615, 4.441, -2.204], [-3.077, 1.776, -2.204], [-1.538, 4.441, -2.204], [0.0, 7.105, -2.204], [0.0, 1.776, -0.317], [1.538, 4.441, -0.317], [-4.615, 4.441, -0.317], [4.615, 4.441, -0.317], [-3.077, 1.776, -0.317], [-1.538, 4.441, -0.317], [0.0, 7.105, -0.317], [-4.615, 2.664, 0.307], [-3.077, 5.329, 0.307], [-1.538, 2.664, 0.307], [0.0, 5.329, 0.307], [0.0, 0.0, 0.307], [1.538, 2.664, 0.307], [3.077, 5.329, 0.307], [-4.615, 2.664, 2.2], [-3.077, 5.329, 2.2], [-1.538, 2.664, 2.2], [0.0, 5.329, 2.2], [0.0, 0.0, 2.2], [1.538, 2.664, 2.2], [3.077, 5.329, 2.2], [0.0, 1.776, 2.831], [1.538, 4.441, 2.831], [-4.615, 4.441, 2.831], [4.615, 4.441, 2.831], [-3.077, 1.776, 2.831], [-1.538, 4.441, 2.831], [0.0, 7.105, 2.831], [-0.0, 1.775, 4.719], [1.54, 4.439, 4.719], [-4.615, 4.441, 4.724], [4.615, 4.439, 4.721], [-3.074, 1.775, 4.724], [-1.538, 4.441, 4.719], [-0.0, 7.103, 4.724], [-6.156, 3.552, 5.345], [3.078, 3.554, 5.349], [-3.074, 3.553, 5.345], [-1.541, 6.215, 5.349], [-1.535, 0.884, 5.35], [0.001, 3.551, 5.336], [1.54, 6.212, 5.345], [0.001, 3.55, 7.22], [1.54, 6.212, 7.236], [-6.154, 3.552, 7.235], [-3.073, 3.552, 7.235], [-1.546, 6.21, 7.243], [3.079, 3.559, 7.243], [-1.529, 0.88, 7.243], [-4.613, 2.662, 7.833], [-0.008, 5.317, 7.847], [1.537, 2.674, 7.847], [-1.525, 2.658, 7.848], [-3.089, 5.325, 7.877], [3.083, 5.338, 7.876], [-1.529, 7.98, 7.876], [-4.611, 2.664, 9.714], [-0.025, 5.318, 9.743], [1.548, 2.693, 9.743], [-1.514, 2.643, 9.744], [-3.097, 5.324, 9.79], [3.088, 5.349, 9.788], [-1.52, 7.973, 9.789], [-3.061, 3.509, 10.333], [0.003, 3.551, 10.36], [1.498, 6.226, 10.329], [-6.119, 3.584, 10.328], [3.059, 3.586, 10.409], [-1.555, 6.18, 10.408], [-1.494, 0.886, 10.406], [-2.969, 3.1, 12.248], [1.101, 6.366, 12.234], [-5.818, 3.881, 12.234], [-1.675, 5.666, 12.349], [2.722, 3.955, 12.357], [-1.004, 1.043, 12.345], [0.022, 3.554, 12.705], [-3.838, 4.873, 13.799], [-0.752, 7.554, 13.782], [3.073, 6.226, 13.785], [0.672, 5.524, 14.699], [1.413, 1.969, 14.725], [-2.094, 3.132, 14.741], [4.607, 4.443, 14.731], [-0.03, 3.532, 16.483], [-3.861, 4.865, 16.363], [3.041, 6.232, 16.35], [-0.794, 7.538, 16.332], [-2.301, 3.109, 17.399], [1.514, 1.763, 17.333], [0.739, 5.752, 17.322], [4.606, 4.45, 17.345], [2.327, 3.989, 18.272], [-1.562, 5.362, 18.357], [-0.782, 1.302, 18.369], [-4.628, 2.65, 18.275], [-2.329, 3.1, 20.022], [1.475, 1.743, 19.959], [0.708, 5.759, 19.944], [4.58, 4.444, 19.986], [-4.667, 2.648, 20.926], [-0.801, 1.3, 21.021], [-1.567, 5.354, 20.995], [2.258, 3.974, 20.82]]}}], "notes_on_the_results": {"notes": ["the search could add or remove atoms at the chemical potentials given, as if from a reservoir, and the interface energy includes what that gained; had the two crystals been their only source, with pure elements left over, the same cells would give 2.14 J/m², or less if those elements reacted in turn"]}, "run_times": ["structure search with the learned potential PET-MAD (173 atoms): 692 s on 16 vCPUs (AMD EPYC).", "r²SCAN relaxation in our DFT code (173 atoms): 90 s on 16 vCPUs (AMD EPYC).", "r²SCAN single point in our DFT code (173 atoms): 329 s on 16 vCPUs (AMD EPYC)."]}